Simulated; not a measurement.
{"formula": "Sc4AsTe2S", "space_group": "P2/m", "property": "orbital make-up of the electronic states", "method": {"name": "r²SCAN, with Löwdin's projections of the states", "program": "our DFT code", "known_error": "In our tests on 61 crystals, our DFT code and VASP agreed within 0.05 eV on a centre and 1 point on a share nine times in ten, but another choice of orbitals often changes a share by 10 to 60% of itself, and typically moves a centre by 0.1 eV, or by 0.3 for an early metal's d and 0.7 for a metal's p."}, "notes": ["Our DFT code projects the states on free atoms' orbitals, made orthogonal by Löwdin's method, and our own script averages over energy, so counts and shares are approximate.", "A shell's centre is the mean energy of the middle 80% of its filled states, over all its element's atoms, and its marks are the means around their 10% and 90% points. Its count includes its share of the bonds, so a formally empty shell has one too.", "Energies are from the Fermi level, and states are counted down to −17 eV. A shell may have gaps between its marks, so its centre is a mean and needn't be a level. Weight in a distant band can pull a mark far out, and the centre too.", "Densities of states are of both spins, and are converged to about 5%, except beside narrow peaks and in dips. Those at the Fermi level are averaged over about 0.1 eV, so beside a steep edge they take in its tail.", "The rest of the states lies in shells that aren't named, such as most elements' outer s, or in no orbital, as between the atoms. Most metals' empty p shells aren't projected on, so their neighbours' counts and shares take in part of that weight.", "The d shell of Sc is wide enough to take in part of the neighbours' states, so its weight in the filled states and at the Fermi level can be too high.", "These states are calculated without spin–orbit coupling, which would split Te 5p."], "values": {"filled_shells": {"Sc 3d": {"electrons_per_atom": 1.9, "centre_eV": -2.92, "lower_mark_eV": null, "upper_mark_eV": -0.3}, "As 4s": {"electrons_per_atom": 1.6, "centre_eV": -11.7, "lower_mark_eV": -12.0, "upper_mark_eV": -11.0}, "As 4p": {"electrons_per_atom": 4.1, "centre_eV": -3.58, "lower_mark_eV": -5.3, "upper_mark_eV": -2.6}, "Te 5s": {"electrons_per_atom": 1.7, "centre_eV": -12.39, "lower_mark_eV": -13.0, "upper_mark_eV": -11.3}, "Te 5p": {"electrons_per_atom": 4.7, "centre_eV": -3.98, "lower_mark_eV": -5.7, "upper_mark_eV": -2.4}, "S 3p": {"electrons_per_atom": 4.8, "centre_eV": -5.63, "lower_mark_eV": -6.4, "upper_mark_eV": -4.2}}, "states_at_the_fermi_level_per_eV_per_atom": 0.47, "mean_states_per_eV_per_atom_in_ranges_from_the_fermi_level": {"−1.5 to 0 eV": 0.25, "−0.3 to 0 eV": 0.43, "0 to 0.3 eV": 0.46, "0 to 1.5 eV": 0.96}, "shares_at_the_fermi_level_percent": {"Sc 3d": 87, "Te 5p": 4, "As 4p": 1, "S 3p": 1, "the rest": 6}, "states_at_the_fermi_level_per_eV_per_atom_of_its_element": {"Sc 3d": 0.81, "As 4s": 0.005, "As 4p": 0.049, "Te 5s": 0.005, "Te 5p": 0.079, "S 3p": 0.031}}, "structure": {"cell": {"a": 6.792, "b": 3.931, "c": 7.01, "beta": 108.93}, "sites": [["Sc", "2m", 0.2705, 0, 0.7956], ["Sc", "2n", 0.241, 0.5, 0.2087], ["As", "1a", 0, 0, 0], ["Te", "1f", 0, 0.5, 0.5], ["Te", "1g", 0.5, 0, 0.5], ["S", "1e", 0.5, 0.5, 0]], "relaxed_in": "r²SCAN", "starting_structure": "a calculated one from the Alexandria database"}, "ground_state": {"method": "r²SCAN", "program": "our DFT code", "energy_above_hull_meV_per_atom": 50, "magnetic_order": "none"}, "notes_on_the_results": {"notes": ["Part of Sc 3d lies far down, among the s bands, which pull its lower mark down to −8.0 eV, so that isn't given as a value.", "Within 1.5 eV of the Fermi level the density of states, per eV and atom and averaged over about 0.1 eV, is highest (2.21) at the upper end of that range. Within 1.5 eV of the Fermi level it is lowest (0.041) at −1.40 eV."]}, "run_times": {"this_property": ["Our DFT code, r²SCAN single point with density of states (8 atoms, 324 k-points, 1,700-point k-mesh for the density of states): 22 s on 16 vCPUs (AMD EPYC)."]}}